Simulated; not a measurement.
{"formula": "Nb3Cr8Al", "space_group": "P3m1", "property": "electric field gradients and quadrupole couplings", "method": {"name": "r²SCAN", "program": "dft", "known_error": "In our tests on 74 crystals, none a known magnet or with a U, 83 quadrupole couplings lay typically 10% from the measured ones, but small ones can be far off, and in four salts with nearly degenerate d orbitals Fe's Mössbauer splittings were mostly 1.6 to 3 times too large."}, "notes": ["The gradients are for atoms at rest. Vzz is the tensor's principal value of largest size. A coupling is the size of eQVzz/h, for the isotope's tabulated quadrupole moment Q (Stone, IAEA, INDC(NDS)-0833, 2021). A site's number counts its element's sites in the structure's order.", "The gradients are those of the magnetic state, whose order, uneven filling of the orbitals or slight distortion can give a site a gradient or an asymmetry that the structure's symmetry forbids. Where it makes a site's atoms differ, the largest is given. An NQR line leaves out the hyperfine field of that order, which would split it.", "The remaining notes are on the crystal's structure and ground state.", "r²SCAN puts the magnetic metals Cr, Fe and Co too low in energy beside many of their compounds, so one that has been made can seem unstable, most of all where that element is among its competing phases."], "caution": "Some of these results are doubtful; see the notes after them.", "values": {"sites": {"Nb1": {"Vzz_1e21_V_per_m2": -1.16, "asymmetry": 0.0, "isotope": "93Nb", "quadrupole_coupling_size_MHz": 8.95, "highest_NQR_line_MHz": 1.49}, "Nb2": {"Vzz_1e21_V_per_m2": 1.16, "asymmetry": 0.0, "isotope": "93Nb", "quadrupole_coupling_size_MHz": 8.96, "highest_NQR_line_MHz": 1.49}, "Nb3": {"Vzz_1e21_V_per_m2": 4.15, "asymmetry": 0.0, "isotope": "93Nb", "quadrupole_coupling_size_MHz": 32.1, "highest_NQR_line_MHz": 5.35}, "Cr1": {"Vzz_1e21_V_per_m2": -3.88, "asymmetry": 0.0, "isotope": "53Cr", "quadrupole_coupling_size_MHz": 14.1, "highest_NQR_line_MHz": 7.03}, "Cr2": {"Vzz_1e21_V_per_m2": -4.94, "asymmetry": 0.0, "isotope": "53Cr", "quadrupole_coupling_size_MHz": 17.9, "highest_NQR_line_MHz": 8.95}, "Cr3": {"Vzz_1e21_V_per_m2": -1.89, "asymmetry": 0.48, "isotope": "53Cr", "quadrupole_coupling_size_MHz": 6.87, "highest_NQR_line_MHz": 3.56}, "Cr4": {"Vzz_1e21_V_per_m2": 2.94, "asymmetry": 0.49, "isotope": "53Cr", "quadrupole_coupling_size_MHz": 10.6, "highest_NQR_line_MHz": 5.53}, "Al": {"Vzz_1e21_V_per_m2": -0.01}}}, "structure": {"cell": {"a": 4.846, "c": 7.955}, "sites": [["Nb", "1a", 0, 0, 0], ["Nb", "1a", 0, 0, 0.3828], ["Nb", "1b", "1/3", "2/3", 0.507], ["Cr", "1c", "2/3", "1/3", 0.4439], ["Cr", "1c", "2/3", "1/3", 0.9449], ["Cr", "3d", 0.4961, 0.5039, 0.1911], ["Cr", "3d", 0.8352, 0.1648, 0.6952], ["Al", "1b", "1/3", "2/3", 0.8792]], "relaxed_in": "r²SCAN", "starting_structure": "a calculated one from the Materials Project"}, "ground_state": {"method": "r²SCAN", "program": "dft", "energy_above_hull_meV_per_atom": 218, "magnetic_order": "ferromagnetic", "kind_of_order_is_decided_in_this_method": false}, "notes_on_the_results": {"notes": ["By Löwdin's projections, Al's p orbital along the axis of Vzz holds 0.84 electrons, and the two across it 0.83 each on average. These counts move charge from anions to cations, so they compare only between sites with like neighbours, and to about 0.03 electron. In our tests an imbalance of under 0.2 electron followed the gradient poorly.", "At Nb1, Nb2, Nb3, Cr1, Cr2, Cr3 and Cr4, a coarser mesh of k-points may change the gradient by up to a quarter, or by 0.04 × 10²¹ V/m² where it is small.", "At Al the asymmetry comes out as 0.00, with Vzz along c (towards a neighbouring Nb), and 27Al's coupling and highest NQR line as 0.041 and 0.012 MHz. Only Vzz is given as a value, and it shows only that the gradient is near zero, since in a metal so small a one may be mostly the k-mesh's noise.", "The remaining notes are on the crystal's structure and ground state.", "Another structure of this formula, one from the Materials Project in space group R3m, lies 23 meV per atom below the crystal.", "The magnetic order is undecided, since the lowest states are too close to rank with confidence. DFT often gives a metal weak moments that the real one lacks, so this one's may not be real."]}, "run_times": {"this_property": ["r²SCAN single point with electric field gradients, 2 runs (12 atoms, spin-polarised): 81 s (700 k-points) and 2.3 min (1,352 k-points) on 16 vCPUs (AMD EPYC).", "r²SCAN single point (12 atoms, 700 k-points, spin-polarised): 91 s on 16 vCPUs (AMD EPYC).", "Together these used 83 vCPU-minutes."]}}